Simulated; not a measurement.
{"formula": "Ba2ScTaS6", "space_group": "P2_1/c", "property": "Seebeck coefficient against doping and temperature", "of": {"carriers": "holes"}, "method": {"name": "Boltzmann equation at a constant relaxation time, on HSE06's bands with spin–orbit coupling, as our own script fitted them to its levels and r²SCAN's", "program": "The DFT code and BoltzTraP2 26.3.1", "known_error": "In our only tests with gaps over 1 eV in r²SCAN, on three oxides and TiCoSb, whose gaps reach 2.2 eV, it fell short of all 14 measured coefficients, typically by a third. Our checks add no k-points between the lines that a note describes, so a value can occasionally be off by several times what they show, above all where many bands cross near an edge, as in a supercell."}, "notes": ["Each mass is that of one parabolic band with as many holes and the same conductivity or Seebeck coefficient.", "The values without an axis are for grains of all orientations side by side. In so low a symmetry the axes are the conductivity's principal ones, which are found anew at each doping and temperature.", "While one sign of carrier conducts, the coefficient depends on how the relaxation time changes with energy, and not on its length. The second set of values has scattering in proportion to the density of states, which in doped crystals missed measurements by more, nearly always falling short, and sometimes had the wrong sign.", "Doping only moves the Fermi level in the static crystal's bands, which is crude at 10²¹ per cm³. Phonon drag and polarons are left out, and whether the crystal can be so doped or so heated isn't calculated."], "caution": "Some of these results are doubtful; see the notes after them.", "values": {"net_doping_per_cm3": [1e+18, 1e+19, 1e+20, 1e+21], "seebeck_coefficient_microvolt_per_K": {"300 K": [587, 397, 240, 102], "600 K": [742, 544, 350, 174], "900 K": [795, 602, 405, 215]}, "seebeck_coefficient_with_scattering_by_density_of_states_microvolt_per_K": {"300 K": [403, 211, 52, 34], "600 K": [573, 376, 189, 74], "900 K": [658, 472, 279, 124]}, "seebeck_coefficient_by_axis_microvolt_per_K": {"best conducting": {"300 K": [548, 360, 252, 99], "600 K": [740, 542, 347, 164], "900 K": [786, 593, 396, 204]}, "second": {"300 K": [613, 421, 215, 104], "600 K": [738, 540, 349, 176], "900 K": [803, 610, 414, 228]}, "third": {"300 K": [608, 417, 254, 102], "600 K": [749, 551, 356, 184], "900 K": [797, 604, 407, 215]}}, "conductivity_over_relaxation_time_1e18_per_ohm_m_s": {"300 K": [0.027, 0.26, 2.2, 17], "600 K": [0.018, 0.18, 1.7, 15], "900 K": [0.015, 0.15, 1.4, 13]}, "conductivity_over_relaxation_time_by_axis_1e18_per_ohm_m_s": {"best conducting": {"300 K": [0.03, 0.29, 2.5, 21], "600 K": [0.02, 0.2, 2.0, 17], "900 K": [0.016, 0.16, 1.6, 15]}, "second": {"300 K": [0.028, 0.27, 2.2, 16], "600 K": [0.017, 0.17, 1.6, 14], "900 K": [0.014, 0.14, 1.4, 13]}, "third": {"300 K": [0.022, 0.21, 2.0, 15], "600 K": [0.016, 0.16, 1.6, 14], "900 K": [0.014, 0.14, 1.3, 13]}}, "undoped_seebeck_coefficient_microvolt_per_K": {"900 K": -583}, "undoped_seebeck_coefficient_with_scattering_by_density_of_states_microvolt_per_K": {"900 K": -750}, "undoped_seebeck_coefficient_by_axis_microvolt_per_K": {"best conducting": {"900 K": -595}, "second": {"900 K": -581}, "third": {"900 K": -569}}, "undoped_conductivity_over_relaxation_time_1e18_per_ohm_m_s": {"900 K": 0.0019}, "undoped_conductivity_over_relaxation_time_by_axis_1e18_per_ohm_m_s": {"best conducting": {"900 K": 0.0021}, "second": {"900 K": 0.0018}, "third": {"900 K": 0.0017}}, "undoped_carriers_of_each_sign_per_cm3": {"900 K": 2.6e+16}, "fermi_level_below_the_valence_band_top_eV": {"300 K": [-0.09, -0.03, 0.04, 0.13], "600 K": [-0.28, -0.16, -0.04, 0.1], "900 K": [-0.5, -0.32, -0.14, 0.06]}, "conductivity_mass_in_electron_masses": {"300 K": [1.1, 1.1, 1.3, 1.6], "600 K": [1.6, 1.6, 1.6, 1.9], "900 K": [1.9, 1.9, 2.0, 2.1]}, "seebeck_mass_in_electron_masses": {"300 K": [2.1, 2.2, 2.9, 3.7], "600 K": [3.4, 3.4, 3.5, 3.8], "900 K": [3.6, 3.6, 3.6, 3.6]}, "highest_power_factor_over_relaxation_time_1e10_W_per_m_K2_s": {"300 K": 19, "600 K": 46, "900 K": 62}, "doping_at_that_power_factor_per_cm3": {"300 K": 5e+20, "600 K": 1e+21, "900 K": 1e+21}, "seebeck_coefficient_at_that_power_factor_microvolt_per_K": {"300 K": 140, "600 K": 174, "900 K": 215}, "gap_of_these_bands_eV": 1.47}, "structure": {"cell": {"a": 6.964, "b": 6.979, "c": 12.07, "beta": 125.14}, "sites": [["Ba", "4e", 0.2567, 0.0372, 0.7497], ["Sc", "2a", 0, 0, 0], ["Ta", "2d", 0.5, 0, 0.5], ["S", "4e", 0.2014, 0.0016, 0.2559], ["S", "4e", 0.2531, 0.712, 0.0289], ["S", "4e", 0.3163, 0.2224, 0.0278]], "relaxed_in": "r²SCAN", "starting_structure": "a calculated one from the Open Quantum Materials Database"}, "ground_state": {"method": "r²SCAN", "program": "dft", "energy_above_hull_meV_per_atom": 19, "magnetic_order": "none"}, "notes_on_the_results": {"notes": ["The bands are r²SCAN's, corrected by a fit to HSE06's own levels at 35 k-points. Near the edges the fit misses a point that is left out of it by about 5 meV, on average.", "The bands have a gap of 1.47 eV, against a gap of 1.02 eV in r²SCAN with spin–orbit coupling.", "Within 0.3 eV of their top, the valence bands have maxima at Γ (one valley), at Γ (one valley, 0.05 eV lower), at the zone-boundary point k = (0.5, 0.5, −0.5) (one valley, shared by 2 bands, 0.07 eV lower), at Γ (one valley, 0.18 eV lower) and further off at other points. Here k is in the reciprocal axes of the conventional cell. Valleys with a barrier of under 15 meV between them count as one. Where two bands cross, the interpolation can make the crossing look like a valley.", "The sums count the calculated bands' states within 1.2 eV of the band edges, with BoltzTraP2's limit on the Fermi function's argument (fd._FD_XMAX) set to 60. For the second set, our script finds the mean squared velocity at each energy in bins of 0.005 meV, on up to eight randomly shifted k-meshes.", "BoltzTraP2 interpolated the bands from 1,029 k-points that symmetry leaves distinct, and misses further points near the edges by about 1 meV. The crystal's lattice planes lie up to 9.9 Å apart, so each k-point near a band edge was put on a line of 12 across the zone, at right angles to those planes. As a check, the sums were repeated with lines of half as many, and with a Fourier series that is smoother from one line to the next, each time with other random shifts. That changes the given tables of Seebeck coefficients and conductivities by 2% or less, with a coefficient's size taken as at least 86 μV/K and at most 500.", "At 900 K and light doping, the undoped crystal's own electrons and holes shrink the second set's values. Those values then hang on the gap.", "The undoped values hang on the gap, and the coefficient above all on the assumption that electrons and holes have the same relaxation time. At 900 K they hold only for a perfect crystal, since a real one's defects can outnumber so few carriers. At 300 and 600 K so few carriers cross the gap that they aren't given.", "The highest power factor is sought among the dopings of 10¹⁷ to 10²¹ per cm³ that give the coefficient the carriers' own sign, and leave the Fermi level within 0.5 eV of the gap. At 600 and 900 K it is still rising at one of those limits.", "The remaining notes are on the crystal's structure and ground state.", "At its size, the gap in r²SCAN is typically 20 to 40% too narrow, by our tests, and can be under half the real one."]}, "run_times": {"this_property": ["r²SCAN+SOC single point with band energies, 8 runs (20 atoms, 24 k-points): from 12 s (bands at 8 k-points) to 2.1 min (bands at 83 k-points) on 16 vCPUs, summing to 7.0 min.", "Gaussian-process model of a hybrid's correction to the bands, 3 runs: 3 to 4 s each on 4 vCPUs (AMD EPYC), summing to 11 s.", "HSE06+SOC single point with band energies, 2 runs (20 atoms, 8 k-points, light settings): 3.7 min (bands at 12 k-points) and 4.4 min (bands at 18 k-points) on 32 vCPUs (Intel Xeon).", "r²SCAN+SOC single point with band energies, 7 runs (20 atoms, 24 k-points): from 2.0 min to 7.8 min (both of those: bands at 91 k-points) on 16 vCPUs (Intel Xeon), summing to 23 min.", "BoltzTraP2, band interpolation and Boltzmann transport, 3 runs (20 atoms, 18 bands): from 21 s (1,029 irreducible k-points) to 27 s (936 irreducible k-points) on 4 vCPUs (AMD EPYC), summing to 73 s.", "BoltzTraP2, band interpolation and search for valleys (20 atoms, 18 bands, 397 irreducible k-points): 6 s on 4 vCPUs (AMD EPYC).", "Together these used 12 vCPU-hours."]}}